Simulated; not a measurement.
{"formula": "CaGeIrO6", "space_group": "P-31c", "property": "phonon spectrum", "method": {"name": "harmonic phonons by finite displacements in r²SCAN", "program": "The DFT code for the forces and phonopy 4.13 for the interpolation, with our own scripts for the force constants and sums", "known_error": "In our tests of r²SCAN on magnetic insulators, mostly with a U, the highest optical frequency at Γ, without any longitudinal shift, was typically 1% from the measured one and at worst 35% (17 crystals), and the entropy, which lacks the spins' part, up to 22% too low (4)."}, "notes": ["The force constants are from frozen waves at 6 distinct wavevectors, on a superlattice that is at least 10 Å across.", "Its magnetic state has less symmetry than its space group, as has any distortion that comes with it, which can split modes, and where it makes two kinds of one named point, the softer is listed.", "The LO–TO splitting is from Born charges and ε∞ found by perturbation theory with PBEsol+U, on the crystal as relaxed in PBEsol+U, with a U of 2.5 eV on Ir, so the longitudinal modes and the highest frequency are less sure than the rest.", "The sums over the modes are given whether or not the crystal survives to each temperature, and leave out anharmonicity, thermal expansion and the spins' part.", "An instability between the calculated wavevectors could be missed, as could a weak one to a uniform strain.", "The Debye temperature is that of a Debye spectrum with the same mean frequency, and can lie far from the usual one, which rests on the sound waves.", "The dispersion's lines are in the reciprocal axes of the conventional cell, and run from Γ up to the wave that doubles the primitive cell. A point with * is interpolated, which is least sure for the lowest branches, and can make a real mode imaginary. At ζ = 0 the longitudinal modes have their shift for that direction. The moments make some equivalent directions unlike. Each line is only one of those, and its indices don't say which.", "The values leave out spin–orbit coupling.", "The remaining notes are on the crystal's structure and ground state.", "The magnetic orders were compared without spin–orbit coupling, which is strong on Ir, and can change which is lowest.", "r²SCAN can choose the wrong magnetic order, or give one to a crystal that really has none."], "caution": "The crystal's structure or ground state is in some doubt; see the notes after the results.", "values": {"has_imaginary_modes": false, "highest_frequency_cm-1": 731, "optical_frequencies_at_gamma_cm-1": [67, 67, 93, 144, 149, 174, 174, 192, 192, 200, 228, 234, 248, 253, 276, 287, 288, 294, 296, 298, 299, 324, 328, 329, 332, 337, 345, 465, 465, 468, 468, 503, 510, 510, 515, 517, 521, 592, 599, 599, 604, 634, 637, 644, 662, 664, 668, 670, 716, 728, 731], "frequencies_at_zone_boundary_cm-1": {"A": [45, 45, 45, 45, 67, 67, 147, 147, 184, 184, 184, 184, 237, 237, 243, 243, 254, 254, 296, 296, 298, 298, 300, 300, 328, 328, 333, 333, 338, 338, 466, 466, 467, 467, 507, 507, 513, 513, 524, 524, 596, 596, 602, 602, 636, 636, 665, 665, 668, 668, 713, 713, 729, 729], "M": [68, 72, 76, 106, 112, 135, 151, 165, 176, 181, 186, 189, 207, 220, 230, 240, 242, 244, 272, 276, 285, 288, 300, 301, 303, 322, 330, 334, 377, 391, 456, 458, 464, 470, 509, 516, 525, 528, 590, 593, 595, 602, 604, 619, 634, 638, 639, 644, 672, 675, 691, 694, 717, 718], "L": [74, 74, 88, 89, 121, 122, 164, 165, 177, 177, 186, 187, 210, 211, 231, 232, 248, 248, 279, 280, 284, 284, 296, 296, 315, 316, 331, 332, 384, 384, 457, 457, 466, 467, 513, 513, 526, 526, 590, 592, 596, 599, 612, 613, 638, 638, 640, 642, 672, 673, 693, 693, 717, 718]}, "dispersion_cm-1": {"(ζ, 0, 0)": {"ζ = 0": [0, 0, 0, 67, 67, 93, 144, 149, 174, 175, 192, 198, 200, 229, 234, 248, 253, 276, 287, 288, 295, 298, 299, 316, 327, 328, 332, 337, 345, 345, 465, 467, 468, 468, 508, 510, 515, 517, 521, 584, 593, 599, 600, 604, 634, 637, 644, 664, 668, 670, 670, 716, 728, 730], "ζ = 1/4*": [53, 64, 68, 84, 114, 126, 134, 142, 174, 179, 184, 187, 199, 228, 232, 240, 243, 255, 283, 289, 292, 296, 300, 303, 315, 327, 331, 335, 365, 375, 463, 466, 467, 469, 500, 509, 525, 529, 556, 591, 595, 601, 603, 610, 636, 638, 639, 659, 668, 671, 678, 698, 722, 727], "ζ = 1/2": [68, 72, 76, 106, 112, 135, 151, 165, 176, 181, 186, 189, 207, 220, 230, 240, 242, 244, 272, 276, 285, 288, 300, 301, 303, 322, 330, 334, 377, 391, 456, 458, 464, 470, 509, 516, 525, 528, 590, 593, 595, 602, 604, 619, 634, 638, 639, 644, 672, 675, 691, 694, 717, 718]}, "(ζ, ζ, 0)": {"ζ = 0": [0, 0, 0, 67, 67, 93, 144, 149, 174, 175, 192, 199, 200, 228, 236, 248, 253, 276, 287, 288, 294, 298, 299, 316, 325, 328, 332, 337, 345, 347, 465, 467, 467, 468, 505, 510, 515, 517, 521, 585, 594, 599, 599, 604, 634, 637, 644, 663, 668, 670, 672, 716, 728, 730], "ζ = 1/3*": [89, 90, 118, 118, 125, 129, 148, 148, 157, 162, 201, 209, 211, 212, 221, 231, 233, 238, 267, 268, 295, 299, 302, 308, 314, 317, 324, 324, 380, 388, 455, 461, 479, 480, 510, 510, 512, 512, 591, 591, 594, 595, 609, 625, 631, 632, 643, 643, 680, 681, 689, 692, 715, 716], "ζ = 1/2": [68, 72, 76, 106, 112, 135, 151, 165, 176, 181, 186, 189, 207, 220, 230, 240, 242, 244, 272, 276, 285, 288, 300, 301, 303, 322, 330, 334, 377, 391, 456, 458, 464, 470, 509, 516, 525, 528, 590, 593, 595, 602, 604, 619, 634, 638, 639, 644, 672, 675, 691, 694, 717, 718]}, "(0, 0, ζ)": {"ζ = 0": [0, 0, 0, 67, 67, 93, 146, 149, 174, 174, 192, 192, 228, 234, 235, 248, 253, 276, 287, 294, 296, 298, 299, 305, 324, 328, 329, 332, 337, 345, 465, 465, 467, 468, 503, 510, 510, 517, 521, 526, 592, 599, 599, 604, 634, 637, 662, 665, 668, 670, 698, 716, 728, 730], "ζ = 1/4*": [24, 24, 37, 61, 61, 87, 146, 148, 177, 177, 190, 190, 231, 236, 241, 245, 250, 268, 293, 295, 296, 297, 298, 304, 325, 330, 331, 332, 336, 344, 465, 466, 467, 468, 504, 509, 511, 516, 522, 526, 593, 598, 600, 604, 634, 637, 663, 665, 667, 670, 704, 717, 728, 730], "ζ = 1/2": [45, 45, 45, 45, 67, 67, 147, 147, 184, 184, 184, 184, 237, 237, 243, 243, 254, 254, 296, 296, 298, 298, 300, 300, 328, 328, 333, 333, 338, 338, 466, 466, 467, 467, 507, 507, 513, 513, 524, 524, 596, 596, 602, 602, 636, 636, 665, 665, 668, 668, 713, 713, 729, 729]}}, "density_of_states": {"bin_width_cm-1": 40, "percent_of_modes": [0, 4, 4, 6, 8, 7, 6, 11, 5, 3, 0, 7, 5, 3, 7, 8, 8, 6, 2]}, "mean_frequency_cm-1": 389, "mean_frequency_by_element_cm-1": {"Ca": 200, "Ge": 259, "Ir": 203, "O": 472}, "debye_temperature_of_the_mean_frequency_K": 745, "widest_gap_cm-1": 59, "branch_groups": [{"branches": 30, "range_cm-1": [0, 394], "kinetic_energy_percent": {"O": 45, "Ca": 20, "Ge": 18, "Ir": 18}}, {"branches": 4, "range_cm-1": [453, 480], "kinetic_energy_percent": {"O": 97}}, {"branches": 20, "range_cm-1": [496, 731], "kinetic_energy_percent": {"O": 93}}], "zero_point_energy_meV_per_atom": 72.3, "vibrational_free_energy_meV_per_atom": {"50 K": 72, "100 K": 71, "200 K": 63, "298 K": 48, "600 K": -32, "1000 K": -193}, "vibrational_entropy_J_per_K_mol_atoms": {"50 K": 1.1, "100 K": 4.1, "200 K": 11.2, "298 K": 17.7, "600 K": 32.3, "1000 K": 44.3}, "isochoric_heat_capacity_J_per_K_mol_atoms": {"50 K": 2.4, "100 K": 6.8, "200 K": 14.0, "298 K": 18.3, "600 K": 22.9, "1000 K": 24.1}, "isochoric_specific_heat_at_298_K_J_per_g_K": 0.411, "mean_on_site_force_constant_N_per_m": {"Ca": 104, "Ge": 371, "Ir": 780, "O": 240}, "rms_displacement_along_one_axis_at_298_K_Å": {"Ca": 0.082, "Ge": 0.067, "Ir": 0.061, "O": 0.081}, "rms_displacement_along_one_axis_at_0_K_Å": {"Ca": 0.048, "Ge": 0.035, "Ir": 0.027, "O": 0.054}, "rms_displacement_by_axis_at_298_K_Å": {"Ca": {"c": 0.073, "perpendicular to c": 0.086}, "Ge": {"c": 0.078, "perpendicular to c": 0.061}, "Ir": {"c": 0.072, "perpendicular to c": 0.055}, "O": {"c": 0.086, "perpendicular to c": 0.078}}}, "structure": {"cell": {"a": 5.053, "c": 10.042}, "sites": [["Ca", "2b", 0, 0, 0], ["Ge", "2c", "1/3", "2/3", 0.25], ["Ir", "2d", "2/3", "1/3", 0.25], ["O", "12i", 0.0046, 0.3711, 0.1462]], "relaxed_in": "r²SCAN", "starting_structure": "a calculated one from the Alexandria database"}, "ground_state": {"method": "r²SCAN", "program": "dft", "energy_above_hull_meV_per_atom": 12, "magnetic_order": "antiferromagnetic", "kind_of_order_is_decided_in_this_method": false}, "notes_on_the_results": {"notes": ["The optical frequencies at Γ are without the shift of the longitudinal modes, which takes none above the highest.", "The zone's boundary is listed only where a wave doubles the cell. The softest mode there has 50% of its kinetic energy on Ir, 24% on O and 19% on Ge, and moves the atoms mostly perpendicular to c.", "The forces are those of its calculated antiferromagnetic order at 0 K.", "The remaining notes are on the crystal's structure and ground state.", "The magnetic order is undecided, since the states that were compared may fill their orbitals differently.", "Without a U, the gap in r²SCAN of a compound with moments on an open d shell can be several times too narrow."]}, "run_times": {"this_property": ["r²SCAN single point, 134 runs (spin-polarised): from 37 s (36 atoms, 120 k-points) to 2.3 min (72 atoms, 60 k-points) on 16 vCPUs (AMD EPYC), summing to 3.3 h.", "PBEsol+U single point, 6 runs (36 atoms, 24 k-points, spin-polarised): 23 to 89 s each on 4 vCPUs (AMD EPYC), summing to 5.9 min.", "PBEsol+U single point, 2 runs (36 atoms, spin-polarised): 17 s (90 k-points) and 25 s (96 k-points) on 16 vCPUs (AMD EPYC).", "PBEsol+U search for the lowest filling of the orbitals (36 atoms, 6 k-points, spin-polarised, light settings): 17 s on 4 vCPUs (AMD EPYC).", "PBEsol+U relaxation (36 atoms, 54 k-points, spin-polarised, 6 steps): 47 s on 16 vCPUs (AMD EPYC).", "PBEsol+U single point with band energies, 4 runs (36 atoms, 90 k-points, spin-polarised): from 24 s (bands at 10 k-points) to 76 s (bands at 122 k-points) on 16 vCPUs (AMD EPYC), summing to 2.7 min.", "PBEsol+U DFPT permittivity and Born charges with their ground state (36 atoms, 90 k-points, further k-points of its own for the field's response, spin-polarised): 4.0 min on 16 vCPUs (AMD EPYC).", "phonopy, phonon spectrum and thermal properties from given force constants (18 atoms): 6 s on 4 vCPUs (AMD EPYC).", "phonopy, phonon density of states from given force constants (18 atoms): 3 s on 4 vCPUs (AMD EPYC).", "phonopy, phonon dispersion from given force constants (18 atoms): 1 s on 4 vCPUs (AMD EPYC).", "Together these used 55 vCPU-hours."]}}